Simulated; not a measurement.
{"formula": "Ca3BiBr3", "space_group": "Pm-3m", "property": "relaxed structure and formation energy", "method": {"name": "r²SCAN+rVV10", "program": "our DFT code", "known_error": "On compounds with a large volume per atom in our tests, it missed measured formation enthalpies by 0.06 eV per atom and volumes by 1.7% on average. Its competing phases and elements may have used any of our builds. Put on one zero, their energies agreed within 0.13 meV per atom in nine of ten, but about one magnetic run in fifty ended in another state."}, "notes": ["A learned potential took the relaxation's first steps, and DFT finished it. No distortion of lower symmetry was looked for, except any that an order of spins or orbitals brings, so the crystal may be unstable against one.", "The values with spin–orbit coupling rest on a further run, with no atom moved. All the others leave it out. In our tests on six compounds, our DFT code and VASP differed by 0.01 eV per atom on average in the coupling's effect on the formation energy.", "The hull is built from a list of measured and predicted phases of these elements, in the same method. Most of those were relaxed by a learned potential and then loosely by DFT, which in a few left the potential's cell as it was.", "Without spin–orbit coupling, which lowers free atoms of Tl, Pb, Bi and Po, the cohesive energy is too high.", "The formation energy is relative to fcc Ca, rhombohedral Bi and solid Br₂.", "Our list of phases has no other structure of this formula, so none was compared.", "Without spin–orbit coupling, the gap in r²SCAN+rVV10 of a compound of Pb, Bi or Po can be far wider than the real one, as it is in PbTe and Bi₂Te₃.", "With spin–orbit coupling a gap in r²SCAN+rVV10 is usually too narrow, so it needn't be nearer the real one than the gap without."], "values": {"formation_energy_eV_per_atom": -1.859, "energy_above_hull_meV_per_atom": 19, "cohesive_energy_eV_per_atom": 3.81, "band_gap_eV": 1.91, "gap_is_direct": true, "least_direct_gap_eV": 1.91, "density_g_per_cm3": 4.14, "volume_Å3_per_atom": 32.59, "magnetic_order": "none", "formation_energy_with_spin_orbit_eV_per_atom": -1.849, "band_gap_with_spin_orbit_eV": 1.41, "least_direct_gap_with_spin_orbit_eV": 1.41, "dimensions_of_bonding": 3, "is_polar": false, "nearest_neighbours_Å": {"Ca–Bi": 3.06, "Ca–Br": 3.06}, "neighbours": {"Ca": "2 Bi at 3.06 Å and 4 Br at 3.06 Å", "Bi": "6 Ca at 3.06 Å [octahedron]", "Br": "4 Ca at 3.06 Å"}, "lowest_mixture_of_other_formulas": [{"formula": "CaBr2", "space_group": "R-3m", "share_of_atoms": 0.571, "formation_energy_eV_per_atom": -2.298, "structure_is_from": "Alexandria"}, {"formula": "Ca5Bi3Br", "space_group": "P6_3/mcm", "share_of_atoms": 0.429, "formation_energy_eV_per_atom": -1.319, "structure_is_by_analogy": true}], "energy_above_that_mixture_meV_per_atom": 19}, "structure": {"cell": {"a": 6.11}, "sites": [["Ca", "3c", 0, 0.5, 0.5], ["Bi", "1b", 0.5, 0.5, 0.5], ["Br", "3d", 0.5, 0, 0]], "relaxed_in": "r²SCAN+rVV10", "before_relaxation": {"source": "a calculated one, made by putting other elements into a structure from the Materials Project or the Crystallography Open Database and relaxing it with the learned potential PET-OMat", "space_group": "Pm-3m", "cell": {"a": 6.202}, "sites": [["Ca", "3c", 0, 0.5, 0.5], ["Bi", "1b", 0.5, 0.5, 0.5], ["Br", "3d", 0.5, 0, 0]]}}, "notes_on_the_results": {"notes": ["Through its 4 Br, Ca shares corners with 12 Ca (Ca–Br–Ca 90 to 180°). That count leaves out Bi.", "The CaBr₂ in the mixture lies 7 meV per atom below a measured form, which is in space group Pnnm (COD 4031227).", "The relaxed crystal is itself among the listed phases, one built by analogy with a form of Ca₃AsBr₃.", "No moments survive from a start with parallel spins.", "The band gap is direct, at Γ."]}, "run_times": {"relaxation_and_ground_state": ["The learned potential PET-MAD, first guess at the structure, which DFT may not use (7 atoms): 12 s on 4 vCPUs (AMD EPYC).", "Our DFT code, r²SCAN+rVV10 single point, 3 runs (7 atoms): from 5 s (32 k-points) to 11 s (54 k-points, spin-polarised) on 4 vCPUs (Intel Xeon), summing to 26 s.", "Our DFT code, r²SCAN+rVV10 relaxation (7 atoms, 54 k-points, 4 steps): 10 s on 4 vCPUs (Intel Xeon).", "Our DFT code, r²SCAN+rVV10 single point with band energies, 2 runs (7 atoms, 54 k-points): 5 s (bands at 19 k-points) and 5 s (bands at 2 k-points) on 4 vCPUs (Intel Xeon).", "Our DFT code, r²SCAN+rVV10+SOC single point with band energies (7 atoms, 32 k-points, bands at 6 k-points): 11 s on 4 vCPUs (Intel Xeon).", "Our DFT code, r²SCAN+rVV10+SOC single point with band energies (7 atoms, 32 k-points, with a search for the band edges over many further k-points): 13 s on 16 vCPUs (Intel Xeon).", "Together these used 8.1 vCPU-minutes."]}}